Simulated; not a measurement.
{"formula": "Cs3PrAc2O6", "space_group": "C2/m", "property": "band gap", "method": {"name": "HSE06, without phonons or spin–orbit coupling, but for the values that name the coupling", "program": "our DFT code", "known_error": "In our tests on six semiconductors with 4f electrons in the core, HSE06's gap was narrower than the measured one, mostly an edge of absorption, by 0.35 eV on average and by up to 0.6."}, "notes": ["Real 4f levels can lie within the gap, and absorb light below it.", "Coordinates of k are in the reciprocal axes of the conventional cell.", "The remaining notes are on the crystal's structure and ground state.", "Pr is calculated as trivalent, with its 4f electrons held in the core, so their moment and levels are left out. Its PAW file is pslibrary's, regenerated with an added f projector that was set by agreement with VASP.", "Pr's filled 4f level can really lie above the anions' bands, and narrow the gap greatly. Pr₂O₃'s measured optical gap is 3.9 eV (quoted by Boust et al., arXiv:2110.00400), while in our test HSE06 gave 5.3 with Pr's 4f shell frozen.", "The ground state's values with spin–orbit coupling are our DFT code's without it, plus the changes that VASP finds in r²SCAN, since our DFT code can't add it with our PAW files that hold 4f electrons in the core."], "caution": "The crystal's structure or ground state is in some doubt; see the notes after the results.", "structure": {"cell": {"a": 6.65, "b": 11.516, "c": 7.29, "beta": 107.69}, "sites": [["Cs", "2a", 0, 0, 0], ["Cs", "4g", 0, 0.335, 0], ["Pr", "2d", 0, 0.5, 0.5], ["Ac", "4h", 0, 0.1668, 0.5], ["O", "4i", 0.2345, 0, 0.6745], ["O", "8j", 0.2198, 0.3382, 0.6739]], "relaxed_in": "r²SCAN", "starting_structure": "a calculated one from the Alexandria database"}, "values": {"band_gap_eV": 3.85, "gap_type": "direct", "valence_top_at": "zone-boundary point k = (0, 1, 0)", "conduction_bottom_at": "zone-boundary point k = (0, 1, 0)", "least_direct_gap_eV": 3.85, "band_gap_with_spin_orbit_eV": 3.64, "least_direct_gap_with_spin_orbit_eV": 3.64}, "ground_state": {"method": "r²SCAN", "program": "our DFT code", "energy_above_hull_meV_per_atom": 5, "band_gap_eV": 2.92, "band_gap_with_spin_orbit_eV": 2.71, "magnetic_order_without_4f_moments": "none"}, "notes_on_the_results": {"notes": ["The gap with spin–orbit coupling is HSE06's, less the 0.21 eV that the coupling takes from the gap in VASP's r²SCAN on this structure. That is only an estimate, and may be too wide, since VASP's band edges weren't searched for. The least direct gap with it is estimated in the same way. The coupling can't be added in our DFT code, since our PAW files with 4f electrons in the core are only scalar-relativistic.", "The remaining notes are on the crystal's structure and ground state.", "The ground state's band edges weren't searched for again with spin–orbit coupling, so its gap with that may be too wide."]}, "run_times": {"this_property": ["Our DFT code, HSE06 single point with band energies (12 atoms, 36 k-points, bands at 4 k-points): 4.6 min on 16 vCPUs (Intel Xeon)."]}}